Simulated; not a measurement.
{"formula": "SrCaLa2Ir", "space_group": "P4/mmm", "property": "plasma frequency and Fermi velocity", "method": {"name": "r²SCAN", "program": "The DFT code and BoltzTraP2 26.3.1", "known_error": "In our tests on 28 metals, its plasma frequencies missed the measured ones by 13% in the median and were mostly too high, most of all in the magnets Fe and FeSn, at 1.7 and 2.6 times the measured."}, "notes": ["BoltzTraP2 interpolated the bands from 715 irreducible k-points. The sums over the Fermi surface are at 300 K, without spin–orbit coupling. The plasma frequency is Drude's, unscreened. All electrons are taken to have one mean free path λ, which isn't calculated. Correlations that make electrons heavier are left out."], "values": {"plasma_frequency_eV": 2.53, "rms_fermi_velocity_1e5_m_per_s": 3.91, "resistivity_times_mean_free_path_1e-16_ohm_m2": 31.9, "lowest_plasma_frequency_eV": 2.15, "highest_plasma_frequency_eV": 2.7, "resistivity_times_mean_free_path_along_best_axis_1e-16_ohm_m2": 28.4, "resistivity_times_mean_free_path_along_worst_axis_1e-16_ohm_m2": 42.6}, "structure": {"cell": {"a": 5.649, "c": 5.954}, "sites": [["Sr", "1a", 0, 0, 0], ["Ca", "1c", 0.5, 0.5, 0], ["La", "2e", 0, 0.5, 0.5], ["Ir", "1d", 0.5, 0.5, 0.5]], "relaxed_in": "r²SCAN", "starting_structure": "a calculated one from the Alexandria database"}, "ground_state": {"method": "r²SCAN", "program": "dft", "energy_above_hull_meV_per_atom": 40, "magnetic_order": "none"}, "notes_on_the_results": {"notes": ["The plasma frequency is 2.70 eV in the ab plane and 2.15 along c, with a root mean square of 2.53. On their own k-mesh, these sums have 0.61 states per eV and atom at the Fermi level.", "The resistivity times λ is 28.4 × 10⁻¹⁶ Ω m² in the ab plane and 42.6 along c, with a harmonic mean of 31.9."]}, "run_times": {"this_property": ["r²SCAN single point with band energies, 2 runs (5 atoms, 250 k-points): 11 s (bands at 48 k-points) and 12 s (bands at 120 k-points) on 4 vCPUs (AMD EPYC).", "r²SCAN single point with band energies, 5 runs (5 atoms, 250 k-points): from 8 s (bands at 270 k-points) to 18 s (bands at 715 k-points) on 16 vCPUs, summing to 62 s.", "BoltzTraP2, band interpolation and Boltzmann transport, 4 runs (5 atoms, 5 bands): from 2 s (48 irreducible k-points) to 8 s (715 irreducible k-points) on 4 vCPUs (Intel Xeon), summing to 16 s.", "Together these used 19 vCPU-minutes."]}}